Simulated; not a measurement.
{"formula": "RbSrVF6", "space_group": "Imma", "property": "Bader charges", "method": {"name": "r²SCAN+U (U = 1 eV on V), with Bader's analysis of the density", "program": "our DFT code", "known_error": "In our tests on over 100 crystals, our DFT code's and VASP's mean charges of an element differed by 0.01 e in the median, and by about 0.3 e at most, in perchlorates, where our DFT code's match a calculation with all the electrons."}, "notes": ["Sites are numbered by element in the order of the structure's list, and are given only where an element's atoms differ by 0.05 e or more.", "A Bader charge is not an oxidation state: in a salt it's usually smaller, and in an alloy it also counts how the atoms share the space.", "Our own script averages the atoms' charges, and gives any maximum of the density on a bond between two like atoms of a non-metal or metalloid to those atoms.", "The remaining notes are on the crystal's structure and ground state.", "In our tests on five chlorides and bromides, the gap in r²SCAN with a U was up to 1.5 eV too narrow. We have tested no fluoride, whose gap may be several eV too narrow.", "r²SCAN+U can choose the wrong magnetic order, or give one to a crystal that really has none."], "caution": "The crystal's structure or ground state is in some doubt; see the notes after the results.", "structure": {"cell": {"a": 7.5, "b": 7.878, "c": 10.164}, "sites": [["Rb", "4e", 0, 0.25, 0.5948], ["Sr", "4a", 0, 0, 0], ["V", "4c", 0.25, 0.25, 0.25], ["F", "4e", 0, 0.25, 0.1783], ["F", "4e", 0, 0.25, 0.8727], ["F", "16j", 0.2123, 0.079, 0.3798]], "relaxed_in": "r²SCAN+U (U = 1 eV on V)", "starting_structure": "a calculated one from the Alexandria database"}, "values": {"mean_charges_e": {"Rb": 0.93, "Sr": 1.73, "V": 2.1, "F": -0.79}, "charges_of_unlike_sites_e": {"F1": -0.79, "F2": -0.86, "F3": -0.78}, "mean_basin_volumes_Å3": {"Rb": 27.3, "Sr": 16.7, "V": 7.9, "F": 16.1}}, "ground_state": {"method": "r²SCAN+U", "program": "our DFT code", "energy_above_hull_meV_per_atom": 23, "magnetic_order": "antiferromagnetic", "kind_of_order_is_decided_in_this_method": false}, "notes_on_the_results": {"notes": ["The remaining notes are on the crystal's structure and ground state.", "The magnetic order is undecided, since the lowest states are too close to rank with confidence.", "The gap depends on the order: in r²SCAN+U and on the same k-points, another state, with a net moment of 2.0 μB per formula unit, has a gap that is 0.22 eV narrower."]}, "run_times": {"this_property": ["Our DFT code, r²SCAN+U single point with Bader charges (18 atoms, 5×5×5 k-mesh, spin-polarised): 46 s on 16 vCPUs (Intel Xeon)."]}}